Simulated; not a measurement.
{"title": "Diffusion of Cu through OsAl, by Os vacancies", "series": ["Cu in intermetallic compounds, on a host atom's site", "Guests in OsAl, on the Os site"], "method": "Plane-wave PAW DFT in our DFT code, in a neutral periodic cell of the ideal crystal, of fixed size, at 0 K, with no zero-point energy or spin–orbit coupling. The learned potential PET-MAD-S 1.6 proposed starting structures, and gives none of the values. r²SCAN relaxed them with quicker settings: a 2×2×2 k-mesh, a smearing of 0.2 eV, coarser grids, larger cores for a host's late metals, and plane waves that fade out around 390 eV. r²SCAN's energies are single points at those structures, on a 5×5×5 mesh (interpolated from a coarser one) with that cutoff at 570 eV and a search for lower electronic and magnetic states, and are extrapolated from a smearing of 0.1 eV to none. PBEsol, RPBE and optB86b-vdW gave single points on the coarse mesh, with spin only where r²SCAN has moments and with those structures stretched to each one's own lattice, and take r²SCAN's correction for the mesh. As a second code, VASP repeated r²SCAN's single points on the coarse mesh, at 600 eV and with its own PAW datasets, and takes the same correction. It's left out where its run seems to have lost the guest's moment, or didn't converge.", "search": "The potential found 7 forms and tried 52 paths between them. r²SCAN then made 8 relaxations, screened the saddles that could matter by single points, and made 3 climbing-image elastic bands, from bent starts. No saddle's vibrations were calculated. The search allows one vacancy, within 5.4 Å of the guest, and at most one host atom on a wrong site, so it leaves out clusters of vacancies. This is diffusion through the perfect lattice, while in a real film grain boundaries are often much faster.", "definitions": "The migration barrier is the highest saddle of the lowest path found on which the guest can travel without end, over the defect's lowest form. The pair has to travel as a whole, so the vacancy must also get round the guest, or leave it and come back. A binding energy is positive where the two attract. The activation energies are the highest saddle over the lone guest on its site, with and without the cost of making the vacancy, and hold at low temperature while few guests are paired. But where a vacancy costs less than the binding energy, most guests on these sites are paired in equilibrium, so the one with equilibrium vacancies counts from the pair, and equals the migration barrier. Clusters aren't allowed for. A guest that prefers another sort of site has to pay that difference too. A removed host atom goes to a reservoir at either of two limits. Each is where the host meets that pure element (hexagonal close-packed Os; face-centred cubic Al) or, if that comes first, where the other element's vacancies cost nothing. Each method has its own limits, which are named as in r²SCAN. These are outer bounds, which ignore antisites, the host's other compounds and any that the guest would form. A relaxation volume is by how much the defect would swell a free crystal, and directions are on the conventional cell's three axes.", "known_errors": "Against measurements, the main method's activation energies with equilibrium vacancies, taken at a pure element's chemical potential or midway between the two and not at these records' narrower limits, were 51% off on average (2.25 eV, and at worst 101% too high, for Mo in MoSi₂) for 10 cases in TiC, ZrC, NbC, NiAl, MoSi₂, TiSi₂, CoSi₂ and TiN, and 9 were too high. That misses our mark for the values. The other functionals erred alike. The cell's size and the search's limits explain a part. The rest, which wasn't tested, is probably that real samples are off stoichiometry, and diffuse by clusters of defects or along boundaries. So diffusion in a real film may be many decades faster. The barrier wasn't checked apart from the other terms. In tests, a final mesh 1.6 times as dense moved 9 barriers by 0.01 eV on average (0.4% of their size, and 0.03 eV at most), and 21 vacancies' formation energies by 0.03 eV on average (1.4% of their size, and 0.13 eV at most). Cells of twice the size moved 14 barriers by 0.09 eV on average (3.0% of their size, and 0.39 eV at most), and 12 vacancies' formation energies by 0.07 eV on average (2.3% of their size, and 0.29 eV at most). VASP in our DFT code's place moved 7 barriers by 0.01 eV on average (0.3% of their size, and 0.02 eV at most), and 4 vacancies' formation energies by 0.01 eV on average (0.3% of their size, and 0.02 eV at most). The search can miss a lower path or form. Of 53 routes that a test searched again, twice as hard and with other potentials, 4 ended with a saddle or a resting form over 0.1 eV lower, and 2 with one that much higher, by up to 23% of the barrier. Binding energies are less sure in proportion. The denser mesh moved 7 of them by 0.03 eV on average (9% of their size, and 0.06 eV at most), and the larger cells moved 10 by 0.04 eV (10%, and 0.14 eV at most).", "doubts": ["Some of these results are doubtful; see the notes after them."], "host": {"name": "OsAl", "structure": "CsCl type", "space_group": "Pm-3m (221)", "r²SCAN lattice constants, Å": [2.998, 2.998, 2.998], "r²SCAN bulk modulus, GPa": 253, "supercell": "108 sites, at least 12.72 Å from their images", "formation energy, eV per atom": {"r²SCAN": -0.44, "PBEsol": -0.35, "RPBE": -0.36, "optB86b-vdW": -0.37, "r²SCAN in VASP": -0.45}, "r²SCAN mean Bader charges, e": {"Os": -2.29, "Al": 2.29}, "r²SCAN chemical potentials, in eV from the pure elements'": {"Os-rich": {"Os": 0.0, "Al": -0.89}, "Al-rich": {"Os": -0.89, "Al": 0.0}}}, "values": {"migration barrier, eV": {"r²SCAN": 3.08, "PBEsol": 3.15, "RPBE": 2.88, "optB86b-vdW": 2.95, "r²SCAN in VASP": 3.06}, "vacancy's formation energy, eV": {"against pure Os": {"r²SCAN": 1.46, "PBEsol": 1.39, "RPBE": 1.25, "optB86b-vdW": 1.36, "r²SCAN in VASP": 1.5}, "Os-rich": {"r²SCAN": 1.46, "PBEsol": 1.39, "RPBE": 1.25, "optB86b-vdW": 1.36, "r²SCAN in VASP": 1.5}, "Al-rich": {"r²SCAN": 0.57, "PBEsol": 0.69, "RPBE": 0.53, "optB86b-vdW": 0.63, "r²SCAN in VASP": 0.59}}, "activation energy with equilibrium vacancies, eV": {"Os-rich": {"r²SCAN": 4.28, "PBEsol": 4.29, "RPBE": 3.9, "optB86b-vdW": 4.08, "r²SCAN in VASP": 4.3}, "Al-rich": {"r²SCAN": 3.39, "PBEsol": 3.59, "RPBE": 3.17, "optB86b-vdW": 3.34, "r²SCAN in VASP": 3.39}}, "binding energy of the lowest pair, eV": {"r²SCAN": 0.26, "PBEsol": 0.24, "RPBE": 0.24, "optB86b-vdW": 0.24, "r²SCAN in VASP": 0.26}, "activation energy at a fixed concentration of vacancies, eV": {"r²SCAN": 2.82, "PBEsol": 2.9, "RPBE": 2.64, "optB86b-vdW": 2.71, "r²SCAN in VASP": 2.8}, "r²SCAN binding energy of a pair 5.19 Å apart, partly with the quicker settings, eV": 0.04, "the path's highest hop that moves the guest": {"in which": "the guest moves 3.14 Å", "its top over the lowest pair, eV": {"r²SCAN": 2.04, "PBEsol": 2.06, "RPBE": 1.85, "optB86b-vdW": 1.92, "r²SCAN in VASP": 2.02}}, "directions": "That barrier is for travel in all three dimensions.", "agreement": "r²SCAN, PBEsol, RPBE and optB86b-vdW put the migration barrier from 2.88 to 3.15 eV, a spread of 9% of r²SCAN's value."}, "rates": {"about": "Each is log₁₀ of a rate in s⁻¹, as ν exp(−E/kT) with that functional's energy. ν is 2.9 THz, the frequency in a sine-shaped well of the limiting hop's r²SCAN height, length and mass. That leaves out the entropy and the number of equivalent hops, which can add two or more decades, and an error of 0.1 eV is 0.75 decades at 400 °C.", "one pair's passages over the highest saddle": {"100 °C": {"r²SCAN": -29.1, "PBEsol": -30.0, "RPBE": -26.5, "optB86b-vdW": -27.4}, "400 °C": {"r²SCAN": -10.6, "PBEsol": -11.1, "RPBE": -9.1, "optB86b-vdW": -9.6}, "800 °C": {"r²SCAN": -2.0, "PBEsol": -2.3, "RPBE": -1.1, "optB86b-vdW": -1.4}}}, "the lowest form, in r²SCAN": {"form": "The guest is on a site of Os, 0.07 Å from its centre. Empty site: Os (3.1 Å from the guest).", "guest's nearest atoms' distances, Å": {"Al": [2.6, 2.6, 2.6, 2.6, 2.69, 2.69, 2.69, 2.69], "Os": [2.94, 2.95, 2.95, 2.95, 2.95]}, "guest's Bader charge, e": -0.68, "guest's Bader volume, Å³": 15.7, "guest's moment, μB": 0.0, "relaxation volume, Å³": -1.9, "atoms around the guest (x y z from it, Å)": "Al 1.52 1.52 -1.45; Al -1.52 1.52 -1.45; Al 1.52 -1.53 -1.45; Al -1.52 -1.53 -1.45; Al 1.52 1.52 1.61; Al -1.53 1.52 1.61; Al 1.53 -1.53 1.61; Al -1.53 -1.53 1.61; Os 0.00 2.94 0.09; Os -2.94 0.00 0.09; Os 2.95 0.00 0.09; Os 0.00 -2.95 0.09; Os 0.00 0.00 -2.95"}, "the highest saddle, in r²SCAN": {"on a hop in which": "an atom of Os moves 3.03 Å", "that atom's nearest atoms' distances, Å": {"Al": [2.39, 2.39, 2.41, 2.42]}, "guest's nearest atoms' distances, Å": {"Al": [2.61, 2.61, 2.62, 2.62, 2.65, 2.65, 2.66, 2.66], "Os": [2.91, 2.93, 2.93, 3.01, 3.01]}, "guest's Bader charge, e": -0.62, "guest's Bader volume, Å³": 15.0, "guest's moment, μB": 0.0, "relaxation volume, Å³": 1.7, "atoms around the guest (x y z from it, Å)": "Al -1.51 1.55 -1.46; Al -1.51 -1.55 -1.46; Al 1.56 -1.50 -1.48; Al 1.56 1.50 -1.48; Al -1.50 1.68 1.40; Al -1.49 -1.68 1.40; Al 1.47 1.50 1.62; Al 1.48 -1.50 1.62; Os -2.91 0.00 0.08; Os 2.93 0.00 0.11; Os -0.01 0.00 -2.93; Os 0.06 3.01 0.03; Os 0.06 -3.01 0.03; Os -1.43 0.00 3.13"}, "path": {"about": "Energies here are r²SCAN's with the quicker settings, over form A, which is the lowest with the final ones. These hops can be repeated without end, and each round advances the guest by 2.12 Å along [1 0 1] on average.", "forms": {"A": {"energy, eV": 0.0, "form": "The guest is on a site of Os, 0.07 Å from its centre. Empty site: Os (3.1 Å from the guest)."}, "B": {"energy, eV": 0.24, "form": "The guest is on a site of Os, 0.01 Å from its centre. Empty site: Os (4.2 Å from the guest)."}}, "hops": [{"from": "A", "to": "B", "in which": "an atom of Os moves 3.03 Å", "top, eV": 3.13}, {"from": "B", "to": "A", "in which": "an atom of Os moves 3.03 Å", "top, eV": 3.13}, {"from": "A", "to": "A", "in which": "the guest moves 3.14 Å", "top, eV": 2.01}]}, "notes_on_the_results": {"doubts": ["A host atom's hop limits the path, and atoms can take wrong sites well under its top. Cycles with two host atoms on wrong sites weren't tried, so the barrier is an upper bound."]}, "run_times": ["r²SCAN relaxation of the perfect supercell, in our DFT code (108 atoms): 31 s on 16 vCPUs (AMD EPYC).", "r²SCAN single points at the full cutoff, on the fine mesh with a search for lower electronic states, and on the coarse mesh, in our DFT code, 6 runs (107 to 108 atoms): 37 to 47 s each on one H100.", "single points in PBEsol, RPBE, optB86b-vdW, in our DFT code, 4 runs (107 to 108 atoms): 12 to 24 s each on one H100.", "relaxations of a reference crystal or molecule in each functional, in our DFT code, 8 runs (1 to 2 atoms): 6 to 20 s each on 8 vCPUs (AMD EPYC).", "a search for forms and paths with the learned potential PET-MAD-S 1.6, which only proposes structures (107 atoms): 678 s on 8 vCPUs (AMD EPYC).", "a stretch of the search for the lowest path, which is many r²SCAN relaxations and elastic bands, in our DFT code (107 atoms): 62 s on one H100.", "a search for single sites' forms with the learned potential PET-MAD-S 1.6, which only proposes structures, 2 runs (107 to 108 atoms): 101 to 306 s each on 4 vCPUs (AMD EPYC, Intel Xeon).", "r²SCAN relaxations of one site, in our DFT code, 2 runs (107 to 108 atoms): 28 to 38 s each on 8 vCPUs (AMD EPYC)."]}